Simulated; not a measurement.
{"formula": "RuIrPd2", "space_group": "R3m", "property": "relaxed structure and formation energy", "method": {"name": "r²SCAN", "program": "dft", "known_error": "On alloys and other crystals with few anions or none in our tests, it missed measured formation enthalpies by 0.05 eV per atom and volumes by 1.5% on average. Its competing phases and elements may have used any of our builds. Put on one zero, their energies agreed within 0.13 meV per atom in nine of ten, but about one magnetic run in fifty ended in another state."}, "notes": ["A learned potential took the relaxation's first steps, and DFT finished it. No distortion of lower symmetry was looked for, except any that an order of spins or orbitals brings, so the crystal may be unstable against one.", "The values with spin–orbit coupling rest on a further run, with no atom moved. All the others leave it out.", "The hull is built from a list of measured and predicted phases of these elements, in the same method. Most of those were relaxed by a learned potential and then loosely by DFT, which in a few left the potential's cell as it was.", "In our tests the cohesive energies of 22 transition metals missed by 0.4 eV per atom on average, and a compound carries its elements' errors in proportion.", "The states at the Fermi level are averaged over about 0.1 eV.", "A label such as Pd1 counts that element's sites, in the structure's order.", "The formation energy is relative to hcp Ru, fcc Ir and fcc Pd (ferromagnetic in r²SCAN, unlike the real metal; the moments lower that metal by about 10 meV per Pd atom).", "Our list of phases has no other structure of this formula, so none was compared."], "structure": {"cell": {"a": 2.742, "c": 26.502}, "sites": [["Ru", "3a", 0, 0, 0], ["Ir", "3a", 0, 0, 0.2556], ["Pd", "3a", 0, 0, 0.4165], ["Pd", "3a", 0, 0, 0.8368]], "relaxed_in": "r²SCAN", "before_relaxation": {"source": "a calculated one from the Alexandria database", "space_group": "R3m", "cell": {"a": 2.758, "c": 26.89}, "sites": [["Ru", "3a", 0, 0, 0], ["Ir", "3a", 0, 0, 0.255], ["Pd", "3a", 0, 0, 0.4163], ["Pd", "3a", 0, 0, 0.8365]]}}, "values": {"formation_energy_eV_per_atom": 0.054, "energy_above_hull_meV_per_atom": 80, "cohesive_energy_eV_per_atom": 5.35, "band_gap_eV": 0.0, "states_at_fermi_level_per_eV_per_atom": 1.19, "unenhanced_sommerfeld_coefficient_mJ_per_K2_per_mol_of_atoms": 2.8, "density_g_per_cm3": 14.61, "volume_Å3_per_atom": 14.38, "magnetic_order": "none", "formation_energy_with_spin_orbit_eV_per_atom": 0.048, "band_gap_with_spin_orbit_eV": 0.0, "states_at_fermi_level_with_spin_orbit_per_eV_per_atom": 1.17, "dimensions_of_bonding": 3, "is_polar": true, "nearest_neighbours_Å": {"Ru–Ir": 2.6, "Ru–Pd": 2.71, "Pd–Pd": 2.74}, "neighbours": {"Ru": "3 Ir at 2.60 Å, 3 Pd at 2.71 Å and 6 Ru at 2.74 Å [anticuboctahedron]", "Ir": "3 Ru at 2.60 Å, 6 Ir at 2.74 Å and 3 Pd at 2.76 Å [anticuboctahedron]", "Pd1": "3 Ru at 2.71 Å and 9 Pd (6 at 2.74 and 3 at 2.79 Å) [cuboctahedron]", "Pd2": "9 Pd (6 at 2.74 and 3 at 2.79 Å) and 3 Ir at 2.76 Å [cuboctahedron]"}, "lowest_mixture_of_other_formulas": [{"formula": "RuIr", "space_group": "Pmma", "share_of_atoms": 0.5, "formation_energy_eV_per_atom": -0.052, "structure_is_from": "our own calculations"}, {"formula": "Pd", "share_of_atoms": 0.5}], "energy_above_that_mixture_meV_per_atom": 80}, "notes_on_the_results": {"notes": ["No lower state came from starting with parallel or opposed spins."]}, "run_times": {"relaxation_and_ground_state": ["The learned potential PET-MAD, first guess at the structure, which DFT may not use (4 atoms): 13 s on 4 vCPUs (Intel Xeon).", "r²SCAN single point, 15 runs: from 8 s (4 atoms, 722 k-points, light settings) to 21 s (8 atoms, 361 k-points, spin-polarised, light settings) on 4 vCPUs (AMD EPYC), summing to 3.1 min.", "r²SCAN single point, 2 runs (8 atoms, 392 k-points, spin-polarised, light settings): 13 to 15 s each on 16 vCPUs (AMD EPYC).", "r²SCAN relaxation (4 atoms, 784 k-points, 5 steps): 15 s on 4 vCPUs (AMD EPYC).", "r²SCAN relaxation (4 atoms, 3,456 k-points, 6 steps): 22 s on 16 vCPUs (AMD EPYC).", "r²SCAN single point with band energies (4 atoms, 784 k-points, bands at 338 k-points): 23 s on 4 vCPUs (AMD EPYC).", "r²SCAN single point with density of states (4 atoms, 2,646 k-points): 30 s on 4 vCPUs (AMD EPYC).", "r²SCAN+SOC single point with density of states (4 atoms, 2,646 k-points): 24 s on 16 vCPUs (AMD EPYC).", "Together these used 38 vCPU-minutes."]}}